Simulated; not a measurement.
{"formula": "Ca3Al2Si3O12", "space_group": "Ia-3d", "property": "lattice thermal conductivity", "of": {"temperature_K": 300}, "method": {"name": "the phonons' Boltzmann equation with three-phonon, four-phonon and isotope scattering, and wave-like tunnelling between branches, on forces from r²SCAN", "program": "The DFT code, phono3py 4.13 and FourPhonon 1.3, with our own scripts for the force constants and the isotopes' scattering", "known_error": "In our test of r²SCAN near 300 K on 44 crystals that are bonded in three dimensions, it lay typically 13% above single crystals' measured values and 50% above polycrystals', and one in ten was off by a factor of 2. Our tests used an earlier version of our scripts."}, "notes": ["The crystal is taken as perfectly ordered, and any mixing of its elements on one kind of site, as in a solid solution, would usually lower the conductivity, and greatly if their masses differ widely.", "The conductivity is a mean over directions, for the perfect lattice as it is at 0 K, whether or not that survives to this temperature.", "The force constants were fitted to the forces in 18 randomly displaced supercells, with Born charges found by perturbation theory with r²SCAN.", "The strongest bonds set the cubic forces' share, which says little of a loosely held atom.", "The carriers' medians are weighted by the heat that each mode carries, and that of the free path needn't be the product of the other two. These medians follow whichever modes still carry the heat, so more scattering can raise them.", "Branches are counted from the lowest at each wavevector.", "The phonons' mesh has 125 wavevectors, and a listed mode's share of the heat is that of all its equivalent wavevectors together. The modes nearest Γ also stand for the longer waves that the mesh misses, so their shares, and those of the lowest frequencies, depend on the mesh.", "Tunnelling between branches is in the conductivity, and is left out of the shares of the heat and of the medians.", "The grains' walls are taken to scatter every phonon.", "Wavevectors q are in the reciprocal axes of the conventional cell.", "The remaining notes are on the crystal's structure and ground state.", "The gap in r²SCAN is typically 20 to 30% too narrow, by our tests."], "structure": {"cell": {"a": 11.846}, "sites": [["Ca", "24c", 0.125, 0, 0.25], ["Al", "16a", 0, 0, 0], ["Si", "24d", 0.375, 0, 0.25], ["O", "96h", 0.0383, 0.0451, 0.6512]], "relaxed_in": "r²SCAN", "starting_structure": "a measured one from the Crystallography Open Database"}, "values": {"conductivity_W_per_m_K": 11, "isotopically_pure_conductivity_W_per_m_K": 11, "conductivity_in_100_nm_grains_W_per_m_K": 6.2, "frequency_below_which_heat_is_carried_in_100_nm_grains_cm-1": {"50%": 124, "90%": 283}, "percent_of_heat_by_the_lowest_three_branches_in_100_nm_grains": 58, "lattice_thermal_diffusivity_mm2_per_s": 4.0, "isochoric_heat_capacity_MJ_per_m3_K": 2.64, "heat_carriers": {"median_free_path_nm": 70, "median_speed_km_per_s": 5.2, "median_lifetime_ps": 14, "percent_of_heat_capacity_that_carries_half_the_heat": 0.42}, "frequency_below_which_heat_is_carried_cm-1": {"50%": 75, "90%": 221}, "percent_of_heat_by_frequency_cm-1": {"0 to 50": 21, "50 to 100": 41, "100 to 150": 20, "150 to 200": 6, "200 to 250": 4, "250 to 300": 3, "over 300": 5}, "percent_of_heat_by_branch": {"1": 31, "2": 18, "3": 27, "4": 2, "5": 3, "6": 1, "7 to 240": 18}, "modes_that_carry_the_most_heat": [{"branch": 3, "at": "q = (1/5, 1/5, 0)", "equivalent_wavevectors": 12, "frequency_cm-1": 74, "speed_km_per_s": 9.0, "lifetime_ps": 21, "percent_of_heat": 15.7}, {"branch": 1, "at": "q = (1/5, 1/5, 0)", "equivalent_wavevectors": 12, "frequency_cm-1": 43, "speed_km_per_s": 5.3, "lifetime_ps": 59, "percent_of_heat": 15.3}, {"branch": 3, "at": "q = (2/5, 1/5, 1/5)", "equivalent_wavevectors": 24, "frequency_cm-1": 124, "speed_km_per_s": 8.2, "lifetime_ps": 7.6, "percent_of_heat": 6.8}, {"branch": 2, "at": "q = (1/5, 1/5, 0)", "equivalent_wavevectors": 12, "frequency_cm-1": 45, "speed_km_per_s": 5.6, "lifetime_ps": 20, "percent_of_heat": 5.9}, {"branch": 1, "at": "q = (2/5, 1/5, 1/5)", "equivalent_wavevectors": 24, "frequency_cm-1": 74, "speed_km_per_s": 5.1, "lifetime_ps": 14, "percent_of_heat": 5.0}, {"branch": 2, "at": "q = (2/5, 1/5, 1/5)", "equivalent_wavevectors": 24, "frequency_cm-1": 75, "speed_km_per_s": 5.2, "lifetime_ps": 11, "percent_of_heat": 4.0}, {"branch": 1, "at": "q = (3/5, 1/5, 0)", "equivalent_wavevectors": 24, "frequency_cm-1": 92, "speed_km_per_s": 4.7, "lifetime_ps": 14, "percent_of_heat": 3.6}, {"branch": 1, "at": "q = (2/5, 0, 0)", "equivalent_wavevectors": 6, "frequency_cm-1": 60, "speed_km_per_s": 5.1, "lifetime_ps": 32, "percent_of_heat": 3.2}], "heat_capacity_weighted_anharmonic_linewidth_percent_of_frequency": 0.93, "cubic_forces_at_classical_thermal_displacements_percent_of_harmonic": 13, "four_phonon_percent_of_heat_carrying_phonons_scattering": 3, "tunnelling_percent_of_conductivity": 13}, "measured": ["Measured: thermal conductivity 5.47 W/(m K) (grossularite, 298 K).", "Measured: thermal conductivity 5.32 W/(m K) (grossular, normal conditions).", "Measured: thermal conductivity 5.48 W/(m K) (grossular, 293 K)."], "ground_state": {"method": "r²SCAN", "program": "dft", "energy_above_hull_meV_per_atom": 0, "magnetic_order": "none"}, "notes_on_the_results": {"notes": ["The isotopes' scattering is by Tamura's formula, with each atom's density of modes from our own sum over 4,166 wavevectors, in place of phono3py's widths.", "The conductivity may not be converged, since the mesh of phonons has only 125 wavevectors.", "The conductivity would be 2% higher without four-phonon scattering, and 1% higher in the relaxation-time approximation.", "Our own correction for the longest sound waves, which phono3py's mesh samples poorly, gives 17% of the conductivity.", "Tunnelling isn't calculated again for the mean values without four-phonon scattering, with one isotope of each element and in grains, but is held at 1.4 W/(m K).", "By the fitted force constants, the lowest optical mode at Γ is 153 cm⁻¹, with 73% of its kinetic energy on Ca, 15% on O and 11% on Al; and the lowest mode of the waves that double the cell, at N, is 102 cm⁻¹, moving the atoms mostly across the wavevector, with 38% of its kinetic energy on O, 34% on Ca, 16% on Si and 12% on Al.", "A separate calculation of its harmonic spectrum, by frozen waves, found no imaginary mode at its own wavevectors."]}, "run_times": {"this_property": ["Drawing of randomly displaced supercells: 5 s on 4 vCPUs (AMD EPYC).", "r²SCAN single point, 22 runs: from 29 s (240 atoms, 2 k-points) to 1.9 min (400 atoms, 2 k-points) on 16 vCPUs (AMD EPYC), summing to 20 min.", "r²SCAN DFPT permittivity and Born charges with their ground state (80 atoms, 3×3×3 k-mesh, further k-points of its own for the field's response): 54 s on 16 vCPUs (AMD EPYC).", "phono3py and FourPhonon, phonon Boltzmann transport with three-phonon scattering and randomly sampled four-phonon processes, after a fit of force constants to given forces (80 atoms, 125 three-phonon q-points): 16 min on 16 vCPUs (AMD EPYC).", "Together these used 9.6 vCPU-hours."]}}